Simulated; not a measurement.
{"material": "amorphous Ge₂₂Te₇₈", "family": "selector and phase-change alloys", "design": {"base": "Te", "second": "Ge", "second_percent": 22, "third": null, "third_percent": 0, "fourth": null, "fourth_percent": 0}, "nominal_atomic_percent": {"Ge": 22.0, "Te": 78.0}, "method": "One cell of this glass, which learned potentials quenched from the melt and DFT then relaxed. One cell's values scatter about the glass's. The melts were cooled under a load, which was chosen to bring six trial glasses near their measured densities. So fast a quench leaves more disorder than a real glass has, and the composition may really crystallise or unmix. VASP then calculated the cells in r²SCAN+rVV10 at one k-point, without spin. A cell counts as relaxed if no force is over 0.15 eV/Å. A learned potential proposes how the ions follow a strain or a field, and directions in which it slides are pinned. That can leave one cell's modulus a fifth too high. The moduli are Voigt's averages, an upper bound. Neighbours are counted within 0.4 Å of the sum of their covalent radii but not across four-membered rings, and their means are over the atoms. The mean bond length averages each kind of bond's median. The formation energy is from the elements' crystals and molecules, whose runs had their own cutoff and k-meshes, with no correction. The electrons' responses are plain r²SCAN's. The spectrum is of independent electrons on a finer mesh, with the empty bands raised by HSE06's shift. Tauc's line is fitted where α is 100,000 to 400,000 per cm. The index is at 1550 nm, from that spectrum alone. The index leaves out the defects' absorption, below the Tauc gap or under 0.25 eV in r²SCAN. A nearly gapless cell's index can be a fifth from the others'.", "check_against_measurements": {"summary": "Against measurements on chalcogenide films and glasses, this method's mean error, and its root-mean-square error in a change, were: density 3% low and 4% (32 cases, and 1 with no value); Young's modulus 14% low and 20% (32 cases); index 7% high and 11% (18 cases); dielectric constant κ 4% high and 24% (8 cases, and 2 with no value); Tauc gap 22% low and 29% (27 cases). Over amorphous materials of all sorts, they were 1% high and 2% for 50 bond lengths, and 1% high and 13% for 53 coordination numbers. Between like materials the Tauc gap did no better than predicting no change. There were too few cases to judge dielectric constant κ. No formation energy or thermal conductivity was compared.", "properties": {"density": {"bar": "met", "least_change_taken_as_resolved": "10%"}, "Young's modulus": {"bar": "missed, with an error in a change of 20%, against a bar of 13% and 44% for predicting no change", "least_change_taken_as_resolved": "22%"}, "refractive index": {"bar": "missed, with an error in a change of 11%, against a bar of 3.5% and 22% for predicting no change", "least_change_taken_as_resolved": "13%"}, "mean bond length": {"bar": "missed, with an error in a change of 2.7% among films, against a bar of 2% and 22% for predicting no change", "least_change_taken_as_resolved": "4%"}, "mean coordination number": {"bar": "missed, with an error in a change of 13% (15% among films), against a bar of 10% and 69% for predicting no change", "least_change_taken_as_resolved": "17%"}}, "failed": {"Tauc gap, between like materials": "an error in a change of 29%, against a bar of 9% and 24% for predicting no change"}}, "atoms_in_the_cell": {"Ge": 22, "Te": 78}, "density_g_per_cm3": 5.418, "youngs_modulus_gpa": 18.419, "mean_coordination": 2.58, "mean_bond_length_angstrom": 2.71, "formation_energy_ev_per_atom": 0.075, "bulk_modulus_gpa": 15.527, "shear_modulus_gpa": 7.072, "failures": [], "structure_from_the_learned_potential": {"cubic_cell_side_angstrom": 15.104, "positions_angstrom": {"Ge": [[13.952, 6.796, 3.413], [0.107, 12.383, 3.872], [10.57, 11.969, 3.886], [4.412, 11.525, 2.839], [11.236, 6.867, 6.163], [14.479, 3.006, 14.498], [14.928, 3.721, 8.672], [6.708, 3.832, 1.852], [8.694, 5.527, 13.574], [8.527, 2.039, 8.828], [14.73, 9.96, 1.561], [4.172, 7.411, 8.635], [9.233, 1.871, 13.574], [3.564, 2.869, 10.412], [13.89, 7.005, 14.504], [8.89, 13.592, 7.238], [10.715, 11.502, 10.468], [4.933, 9.58, 5.568], [13.972, 6.717, 10.964], [6.096, 0.459, 11.677], [7.096, 8.437, 13.488], [1.611, 14.269, 6.998]], "Te": [[8.623, 7.45, 0.296], [1.336, 6.681, 2.684], [7.405, 10.976, 12.897], [5.092, 4.933, 5.392], [12.478, 13.295, 11.29], [1.154, 9.966, 3.704], [0.143, 8.341, 9.263], [10.106, 10.55, 12.847], [9.502, 14.873, 2.209], [8.448, 12.253, 9.469], [0.655, 3.789, 2.333], [1.569, 0.927, 14.918], [2.502, 7.081, 10.608], [12.922, 4.435, 3.083], [14.417, 1.165, 1.464], [1.506, 14.534, 4.368], [0.314, 5.484, 12.731], [0.705, 9.153, 14.404], [13.57, 12.563, 5.891], [4.567, 8.619, 14.148], [13.986, 10.886, 12.979], [7.016, 3.567, 14.347], [8.265, 12.159, 5.105], [13.893, 12.461, 1.541], [11.535, 14.868, 13.616], [5.06, 8.976, 3.016], [10.343, 11.49, 1.305], [3.927, 12.418, 11.777], [10.97, 4.231, 6.091], [5.331, 13.936, 9.714], [0.358, 13.203, 13.768], [8.188, 1.088, 4.235], [6.963, 0.325, 7.491], [10.605, 0.858, 9.767], [3.978, 5.94, 14.355], [3.242, 2.956, 1.148], [11.804, 14.251, 4.069], [4.447, 5.225, 11.608], [7.112, 2.745, 10.871], [6.479, 13.005, 1.996], [13.875, 1.926, 7.042], [4.352, 12.15, 5.402], [0.508, 11.312, 10.015], [5.867, 9.271, 9.324], [13.81, 7.312, 5.97], [12.231, 7.86, 12.511], [7.122, 9.004, 6.906], [2.176, 11.812, 7.71], [10.784, 4.192, 12.667], [1.568, 4.955, 7.173], [2.874, 8.329, 6.584], [8.85, 4.631, 3.06], [14.627, 14.831, 8.471], [12.095, 10.249, 5.061], [1.563, 13.843, 11.283], [2.367, 2.785, 5.702], [12.118, 9.852, 8.976], [4.672, 5.371, 2.388], [12.604, 8.426, 1.836], [3.441, 0.993, 7.553], [5.859, 1.482, 2.782], [7.583, 14.396, 13.415], [10.666, 2.039, 0.904], [13.283, 1.598, 12.463], [8.582, 4.381, 7.557], [5.4, 5.118, 8.264], [11.013, 0.044, 7.138], [0.901, 2.644, 10.77], [3.954, 1.461, 12.713], [7.822, 10.44, 1.877], [4.973, 13.147, 14.632], [2.678, 12.136, 1.064], [12.814, 5.079, 9.298], [10.081, 8.066, 4.169], [7.499, 6.384, 4.814], [10.302, 7.762, 8.514], [7.778, 6.845, 11.534], [12.101, 4.647, 0.147]]}}, "structure_relaxed_by_dft": {"cubic_cell_side_angstrom": 15.241, "positions_angstrom": {"Ge": [[14.084, 6.976, 3.646], [0.028, 12.725, 3.731], [10.5, 12.077, 3.829], [4.402, 11.775, 3.08], [11.306, 7.094, 6.439], [14.251, 3.113, 14.602], [14.984, 3.609, 8.823], [6.799, 3.985, 1.74], [8.708, 5.545, 13.614], [8.521, 2.122, 8.818], [14.988, 10.072, 1.671], [4.237, 7.299, 8.897], [9.525, 1.996, 14.086], [3.534, 2.5, 10.297], [14.393, 6.962, 14.963], [9.01, 13.802, 7.102], [11.091, 11.627, 10.281], [4.973, 9.728, 5.856], [14.245, 6.346, 11.387], [6.101, 0.199, 11.658], [7.331, 8.553, 13.508], [1.545, 14.542, 6.841]], "Te": [[8.836, 7.464, 0.141], [1.384, 6.734, 3.146], [7.699, 11.047, 12.918], [5.005, 4.929, 5.513], [12.96, 13.275, 11.273], [1.01, 10.284, 3.96], [0.317, 7.765, 9.642], [10.42, 11.055, 12.779], [9.348, 15.033, 1.759], [8.774, 12.437, 9.356], [0.614, 4.043, 2.352], [1.655, 1.121, 0.035], [2.807, 6.974, 11.191], [13.009, 4.619, 3.255], [14.452, 1.345, 1.389], [1.63, 14.739, 4.193], [0.737, 5.396, 13.139], [0.986, 9.188, 14.712], [13.5, 13.172, 5.571], [4.914, 9.083, 14.379], [14.399, 10.681, 13.175], [7.108, 3.529, 14.381], [8.187, 12.274, 5.047], [14.102, 12.551, 1.305], [11.488, 14.737, 13.268], [4.884, 9.217, 3.264], [10.245, 11.28, 1.347], [4.15, 12.14, 11.375], [10.969, 4.492, 6.238], [5.483, 13.868, 9.587], [0.509, 13.159, 13.892], [7.488, 0.581, 3.704], [7.086, 0.393, 7.371], [10.688, 0.928, 9.551], [4.034, 6.481, 14.783], [3.076, 3.477, 0.83], [11.633, 14.435, 3.674], [4.488, 4.774, 11.55], [7.105, 2.538, 10.965], [6.65, 12.835, 1.993], [13.994, 1.959, 7.01], [4.528, 12.401, 5.67], [0.294, 11.87, 9.721], [5.993, 9.183, 9.514], [13.873, 7.535, 6.179], [12.724, 7.807, 12.955], [7.216, 9.039, 7.069], [2.074, 12.036, 7.472], [10.825, 4.167, 12.947], [1.431, 5.091, 7.482], [2.942, 8.431, 6.898], [8.85, 4.342, 3.332], [14.729, 14.942, 8.421], [12.011, 10.581, 5.291], [1.876, 13.736, 11.305], [2.174, 3.044, 5.738], [12.632, 9.637, 9.312], [5.125, 6.019, 2.056], [12.84, 8.592, 1.973], [3.413, 1.094, 7.325], [5.383, 1.826, 2.319], [7.567, 14.532, 13.545], [10.661, 2.321, 1.325], [13.108, 1.651, 12.576], [8.511, 4.523, 7.65], [5.268, 4.87, 8.298], [11.08, 0.22, 6.912], [0.902, 2.481, 10.844], [3.746, 0.91, 12.578], [7.788, 10.149, 1.989], [5.102, 13.487, 14.994], [2.725, 12.479, 1.304], [12.872, 4.745, 9.815], [10.094, 8.406, 4.554], [7.366, 6.291, 4.774], [10.585, 7.809, 8.897], [7.744, 6.84, 11.582], [12.178, 4.826, 0.367]]}}, "run_times": ["melt and quench on a learned NEP in LAMMPS, and an anneal on PET-MAD-S 1.6, 6 runs (100 atoms): 692 to 1,194 s each on 4 vCPUs (AMD EPYC, Intel Xeon).", "r²SCAN+rVV10 relaxation in VASP, 6 runs (100 atoms): 1,185 to 2,951 s each on 16 vCPUs (AMD EPYC, Intel Xeon).", "r²SCAN response to a field in VASP, with no result, 3 runs: 76 to 128 s each on 16 vCPUs (Intel Xeon).", "r²SCAN+rVV10 elastic constants in VASP, 6 runs (100 atoms): 833 to 1,439 s each on 16 vCPUs (AMD EPYC, Intel Xeon).", "HSE06 levels in VASP, 4 runs (100 atoms): 172 to 254 s each on 16 vCPUs (AMD EPYC, Intel Xeon).", "r²SCAN optical spectrum in VASP, 4 runs (100 atoms): 440 to 545 s each on 16 vCPUs (AMD EPYC, Intel Xeon).", "r²SCAN response to a field in VASP (100 atoms): 3,956 s on 16 vCPUs (AMD EPYC)."]}